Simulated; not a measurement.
{"series": "AlN with 12 Zn on cation sites and 6 X on cation sites, in a cell of 48 formula units, stress-free", "what_changes": "the element X", "about": "These values are gathered from the members' own records, and the series may have further members that aren't given here. A pair of members is compared in the methods that have both. The methods disagree on it if two put it in opposite orders, each by more than any stated margin, and it's otherwise too close to tell if one is within that margin. Signs are counted likewise. A percentage is null where the mean size is within the margin. Agreement between methods doesn't show that they're right.", "quantities": [{"quantity": "the rock salt phase's energy over the wurtzite phase's, in meV per formula unit", "methods_and_checks": ["DFT, from structures that the learned potential PET-MAD proposed. Each semilocal functional has its own relaxations, and any other method is a single point on those of r²SCAN+rVV10. Rock salt's cations are always quasi-random. The nearest checks against measurements follow, for r²SCAN+rVV10. The dopant's share past which rock salt is lower than wurtzite, against where it first appears in films: 33% off on 4 values (mark 25%). This missed our marks. It's 49% against 35 to 40% in AlScN, 37% against 58% in ZnMgO, and 19% against 30% in AlCrN."], "members": [{"member": "Ta", "r²SCAN+rVV10": 305.1, "r²SCAN": 352.3, "PBEsol": 238.8, "LDA": 232.0, "HSE06": 310.7}, {"member": "V", "r²SCAN+rVV10": 333.3, "r²SCAN": 378.4, "PBEsol": 265.1, "LDA": 254.6, "HSE06": 356.4}], "agreement": {"margin": 2.0, "all methods": {"on_each_member's_sign": {"agree": 2, "disagree": 0}, "on_each_pair's_order": {"agree": 1, "disagree": 0}}, "r²SCAN against r²SCAN+rVV10": {"on_each_member's_sign": {"agree": 2, "disagree": 0}, "on_each_pair's_order": {"agree": 1, "disagree": 0}, "mean_difference": 46.1, "mean_absolute_difference_as_percent_of_the_mean_size": 14.5, "mean_absolute_difference_in_changes_between_members_as_percent_of_their_mean_size": 7.4}, "PBEsol against r²SCAN+rVV10": {"on_each_member's_sign": {"agree": 2, "disagree": 0}, "on_each_pair's_order": {"agree": 1, "disagree": 0}, "mean_difference": -67.2, "mean_absolute_difference_as_percent_of_the_mean_size": 21.1, "mean_absolute_difference_in_changes_between_members_as_percent_of_their_mean_size": 6.7}, "LDA against r²SCAN+rVV10": {"on_each_member's_sign": {"agree": 2, "disagree": 0}, "on_each_pair's_order": {"agree": 1, "disagree": 0}, "mean_difference": -75.9, "mean_absolute_difference_as_percent_of_the_mean_size": 23.8, "mean_absolute_difference_in_changes_between_members_as_percent_of_their_mean_size": 19.9}, "HSE06 against r²SCAN+rVV10": {"on_each_member's_sign": {"agree": 2, "disagree": 0}, "on_each_pair's_order": {"agree": 1, "disagree": 0}, "mean_difference": 14.3, "mean_absolute_difference_as_percent_of_the_mean_size": 4.5, "mean_absolute_difference_in_changes_between_members_as_percent_of_their_mean_size": 62.1}}}, {"quantity": "the wurtzite phase's gap, in eV", "methods_and_checks": ["DFT, from structures that the learned potential PET-MAD proposed. Each semilocal functional has its own relaxations, and any other method is a single point on those of r²SCAN+rVV10. The gap counts a defect's level. The nearest checks against measurements follow. The HSE06 gap, against AlScN, AlBN, AlYN and ZnMgO films: 12% off on 13 values (mark 10%); the changes are 39% off; 7 of 8 go the right way. This missed our marks."], "members": [{"member": "Ta", "r²SCAN+rVV10": 1.44, "r²SCAN": 1.46, "PBEsol": 1.19, "LDA": 1.14, "HSE06": 2.3}, {"member": "V", "r²SCAN+rVV10": 0.16, "r²SCAN": 0.18, "PBEsol": 0.12, "LDA": 0.1, "HSE06": 0.93}], "agreement": {"margin": 0.03, "all methods": {"on_each_member's_sign": {"agree": 2, "disagree": 0}, "on_each_pair's_order": {"agree": 1, "disagree": 0}}, "r²SCAN against r²SCAN+rVV10": {"on_each_member's_sign": {"agree": 2, "disagree": 0}, "on_each_pair's_order": {"agree": 1, "disagree": 0}, "mean_difference": 0.02, "mean_absolute_difference_as_percent_of_the_mean_size": 2.5, "mean_absolute_difference_in_changes_between_members_as_percent_of_their_mean_size": 0.0}, "PBEsol against r²SCAN+rVV10": {"on_each_member's_sign": {"agree": 2, "disagree": 0}, "on_each_pair's_order": {"agree": 1, "disagree": 0}, "mean_difference": -0.145, "mean_absolute_difference_as_percent_of_the_mean_size": 18.1, "mean_absolute_difference_in_changes_between_members_as_percent_of_their_mean_size": 16.4}, "LDA against r²SCAN+rVV10": {"on_each_member's_sign": {"agree": 2, "disagree": 0}, "on_each_pair's_order": {"agree": 1, "disagree": 0}, "mean_difference": -0.18, "mean_absolute_difference_as_percent_of_the_mean_size": 22.5, "mean_absolute_difference_in_changes_between_members_as_percent_of_their_mean_size": 18.8}, "HSE06 against r²SCAN+rVV10": {"on_each_member's_sign": {"agree": 2, "disagree": 0}, "on_each_pair's_order": {"agree": 1, "disagree": 0}, "mean_difference": 0.815, "mean_absolute_difference_as_percent_of_the_mean_size": 101.9, "mean_absolute_difference_in_changes_between_members_as_percent_of_their_mean_size": 7.0}}}, {"quantity": "the barrier to uniform reversal by the layered hexagonal structure, in meV per formula unit", "methods_and_checks": ["DFT, from structures that the learned potential PET-MAD proposed. Each semilocal functional has its own relaxations, and any other method is a single point on those of r²SCAN+rVV10. A barrier is its top over the starting state, so it leaves out the larger climb from any lower structure on the way. Barriers have no measured values. The nearest checks against measurements follow, for r²SCAN+rVV10. The steepest slope of a uniform reversal's energy against its polarisation, in stress-free cells, against alloy films' coercive fields: 4.0 times as large on 9 values (mark 50%). This missed our marks. In clamped AlScN it's 6 times. Films switch by nuclei and moving walls. That slope's relative changes, against those of coercive fields: the changes are 39% off; 12 of 14 go the right way. This met our marks."], "members": [{"member": "Ta", "r²SCAN+rVV10": 161.6, "r²SCAN": 172.6, "PBEsol": 133.5, "LDA": 131.5, "HSE06": 159.7}, {"member": "V", "r²SCAN+rVV10": 182.2, "r²SCAN": 193.1, "PBEsol": 153.2, "LDA": 149.5, "HSE06": 190.6}], "agreement": {"margin": 2.0, "all methods": {"on_each_member's_sign": {"agree": 2, "disagree": 0}, "on_each_pair's_order": {"agree": 1, "disagree": 0}}, "r²SCAN against r²SCAN+rVV10": {"on_each_member's_sign": {"agree": 2, "disagree": 0}, "on_each_pair's_order": {"agree": 1, "disagree": 0}, "mean_difference": 11.0, "mean_absolute_difference_as_percent_of_the_mean_size": 6.4, "mean_absolute_difference_in_changes_between_members_as_percent_of_their_mean_size": 0.5}, "PBEsol against r²SCAN+rVV10": {"on_each_member's_sign": {"agree": 2, "disagree": 0}, "on_each_pair's_order": {"agree": 1, "disagree": 0}, "mean_difference": -28.5, "mean_absolute_difference_as_percent_of_the_mean_size": 16.6, "mean_absolute_difference_in_changes_between_members_as_percent_of_their_mean_size": 4.4}, "LDA against r²SCAN+rVV10": {"on_each_member's_sign": {"agree": 2, "disagree": 0}, "on_each_pair's_order": {"agree": 1, "disagree": 0}, "mean_difference": -31.4, "mean_absolute_difference_as_percent_of_the_mean_size": 18.3, "mean_absolute_difference_in_changes_between_members_as_percent_of_their_mean_size": 12.6}, "HSE06 against r²SCAN+rVV10": {"on_each_member's_sign": {"agree": 2, "disagree": 0}, "on_each_pair's_order": {"agree": 1, "disagree": 0}, "mean_difference": 3.25, "mean_absolute_difference_as_percent_of_the_mean_size": 3.0, "mean_absolute_difference_in_changes_between_members_as_percent_of_their_mean_size": 50.0}}}, {"quantity": "the barrier on the lowest free path found, in meV per formula unit", "methods_and_checks": ["DFT, from structures that the learned potential PET-MAD proposed. Each semilocal functional has its own relaxations, and any other method is a single point on those of r²SCAN+rVV10. A barrier is its top over the starting state, so it leaves out the larger climb from any lower structure on the way. On a free path the rows of atoms needn't reverse in step, so its barrier depends on the cell's size. The main method is r²SCAN+rVV10. The other methods have only the saddle that is highest in the main one. Barriers have no measured values. The nearest checks against measurements follow, for r²SCAN+rVV10. The steepest slope of a uniform reversal's energy against its polarisation, in stress-free cells, against alloy films' coercive fields: 4.0 times as large on 9 values (mark 50%). This missed our marks. In clamped AlScN it's 6 times. Films switch by nuclei and moving walls. That slope's relative changes, against those of coercive fields: the changes are 39% off; 12 of 14 go the right way. This met our marks."], "members": [{"member": "Ta", "r²SCAN+rVV10": 71.6, "r²SCAN": 67.5, "PBEsol": 69.7, "LDA": 73.2, "HSE06": 66.0}, {"member": "V", "r²SCAN+rVV10": 68.9, "r²SCAN": 65.7, "PBEsol": 65.2, "LDA": 68.8, "HSE06": 64.8}], "agreement": {"margin": 2.0, "all methods": {"on_each_member's_sign": {"agree": 2, "disagree": 0}, "on_each_pair's_order": {"agree": 0, "disagree": 0, "too_close_to_tell": 1}}, "r²SCAN against r²SCAN+rVV10": {"on_each_member's_sign": {"agree": 2, "disagree": 0}, "on_each_pair's_order": {"agree": 0, "disagree": 0, "too_close_to_tell": 1}, "mean_difference": -3.65, "mean_absolute_difference_as_percent_of_the_mean_size": 5.2, "mean_absolute_difference_in_changes_between_members_as_percent_of_their_mean_size": 33.3}, "PBEsol against r²SCAN+rVV10": {"on_each_member's_sign": {"agree": 2, "disagree": 0}, "on_each_pair's_order": {"agree": 1, "disagree": 0}, "mean_difference": -2.8, "mean_absolute_difference_as_percent_of_the_mean_size": 4.0, "mean_absolute_difference_in_changes_between_members_as_percent_of_their_mean_size": 66.7}, "LDA against r²SCAN+rVV10": {"on_each_member's_sign": {"agree": 2, "disagree": 0}, "on_each_pair's_order": {"agree": 1, "disagree": 0}, "mean_difference": 0.75, "mean_absolute_difference_as_percent_of_the_mean_size": 1.2, "mean_absolute_difference_in_changes_between_members_as_percent_of_their_mean_size": 63.0}, "HSE06 against r²SCAN+rVV10": {"on_each_member's_sign": {"agree": 2, "disagree": 0}, "on_each_pair's_order": {"agree": 0, "disagree": 0, "too_close_to_tell": 1}, "mean_difference": -4.85, "mean_absolute_difference_as_percent_of_the_mean_size": 6.9, "mean_absolute_difference_in_changes_between_members_as_percent_of_their_mean_size": 55.6}}}, {"quantity": "the polarisation that reverses by the layered hexagonal structure, in μC/cm²", "methods_and_checks": ["DFT, from structures that the learned potential PET-MAD proposed. Each semilocal functional has its own relaxations, and any other method is a single point on those of r²SCAN+rVV10. The nearest checks against measurements follow, for r²SCAN+rVV10. The polarisation, against the remanent one of AlScN, AlBN, AlYN, AlGdN, GaScN and ZnMgO films: 7% off on 15 values (mark 10%); the changes are 37% off; 6 of 6 go the right way. This met our marks."], "members": [{"member": "Ta", "r²SCAN+rVV10": 127.4, "r²SCAN": 127.2, "PBEsol": 126.5, "LDA": 128.3}, {"member": "V", "r²SCAN+rVV10": 133.2, "r²SCAN": 132.8}], "agreement": {"margin": 0.3, "all methods": {"on_each_member's_sign": {"agree": 2, "disagree": 0}, "on_each_pair's_order": {"agree": 1, "disagree": 0}}, "r²SCAN against r²SCAN+rVV10": {"on_each_member's_sign": {"agree": 2, "disagree": 0}, "on_each_pair's_order": {"agree": 1, "disagree": 0}, "mean_difference": -0.3, "mean_absolute_difference_as_percent_of_the_mean_size": 0.2, "mean_absolute_difference_in_changes_between_members_as_percent_of_their_mean_size": 3.4}}}]}